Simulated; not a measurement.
{"formula": "Cs2LiPuI5", "space_group": "Cmc2_1", "property": "Bader charges", "method": {"name": "r²SCAN+U (U = 1 eV on Pu), with Bader's analysis of the density", "program": "our DFT code", "known_error": "In our tests on over 100 crystals, our DFT code's and VASP's mean charges of an element differed by 0.01 e in the median, and by about 0.3 e at most, in perchlorates, where our DFT code's match a calculation with all the electrons."}, "notes": ["Sites are numbered by element in the order of the structure's list, and are given only where an element's atoms differ by 0.05 e or more.", "A Bader charge is not an oxidation state: in a salt it's usually smaller, and in an alloy it also counts how the atoms share the space.", "Our own script averages the atoms' charges, and gives any maximum of the density on a bond between two like atoms of a non-metal or metalloid to those atoms.", "The values leave out spin–orbit coupling.", "The remaining notes are on the crystal's structure and ground state.", "In our tests, r²SCAN+U put plutonium's dihalides, Pu₂Cl₅ and Pu₂Br₅ 40 to 110 meV per atom below mixtures of the metal and the trihalide. That is doubtful, since a study of the phase diagram of Pu and PuCl₃ found no lower chloride (Los Alamos report LADC-5728).", "The ground state's two gaps alone don't show whether spin–orbit coupling has inverted the bands.", "With spin–orbit coupling a gap in r²SCAN+U is usually too narrow, unless the bands are inverted, so it needn't be nearer the real one than the gap without.", "r²SCAN+U can choose the wrong magnetic order, or give one to a crystal that really has none."], "caution": "The crystal's structure or ground state is in some doubt; see the notes after the results.", "values": {"mean_charges_e": {"Cs": 0.83, "Li": 0.9, "Pu": 1.43, "I": -0.8}, "charges_of_unlike_sites_e": {"I1": -0.83, "I2": -0.76, "I3": -0.79, "I4": -0.77, "I5": -0.83}, "mean_basin_volumes_Å3": {"Cs": 41.8, "Li": 4.4, "Pu": 26.9, "I": 59.5}}, "structure": {"cell": {"a": 4.892, "b": 22.168, "c": 15.483}, "sites": [["Cs", "4a", 0, 0.1096, 0], ["Cs", "4a", 0, 0.1266, 0.3723], ["Li", "4a", 0, 0.4382, 0.246], ["Pu", "4a", 0, 0.2047, 0.6689], ["I", "4a", 0, 0.0577, 0.6535], ["I", "4a", 0, 0.2871, 0.0284], ["I", "4a", 0, 0.3116, 0.3106], ["I", "4a", 0, 0.3488, 0.6834], ["I", "4a", 0, 0.4987, 0.3968]], "relaxed_in": "r²SCAN+U (U = 1 eV on Pu)", "starting_structure": "a calculated one from the Alexandria database"}, "ground_state": {"method": "r²SCAN+U", "program": "our DFT code", "energy_above_hull_meV_per_atom": 0, "magnetic_order": "ferromagnetic", "kind_of_order_is_decided_in_this_method": false}, "notes_on_the_results": {"notes": ["The remaining notes are on the crystal's structure and ground state.", "The ground state's moments on plutonium are the spins alone, without the orbital moments that spin–orbit coupling brings. The real moments on plutonium, and their order, may be quite different, or they may vanish.", "The magnetic order is undecided, since the lowest states are too close to rank with confidence.", "The gap depends on the order: in r²SCAN+U and on the same k-points, another state, with opposed spins and no net moment, has a gap that is 0.11 eV wider."]}, "run_times": {"this_property": ["Our DFT code, r²SCAN+U single point with Bader charges (18 atoms, 81 k-points, spin-polarised): 4.4 min on 16 vCPUs (Intel Xeon)."]}}